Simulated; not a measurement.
{"formula": "Co2NiCu", "space_group": "R-3m", "property": "electric field gradients and quadrupole couplings", "method": {"name": "r²SCAN", "program": "dft", "known_error": "In our tests on 74 crystals, none a known magnet or with a U, 83 quadrupole couplings lay typically 10% from the measured ones, but small ones can be far off, and in four salts with nearly degenerate d orbitals Fe's Mössbauer splittings were mostly 1.6 to 3 times too large."}, "notes": ["The gradients are those of the magnetic state, whose order, uneven filling of the orbitals or slight distortion can give a site a gradient or an asymmetry that the structure's symmetry forbids.", "The remaining notes are on the crystal's structure and ground state.", "r²SCAN puts the magnetic metals Cr, Fe and Co too low in energy beside many of their compounds, so one that has been made can seem unstable, most of all where that element is among its competing phases.", "r²SCAN can give a metal moments that are too large, or that the real one lacks, and can choose the wrong order."], "caution": "Some of these results are doubtful; see the notes after them.", "values": {"sites": null}, "structure": {"cell": {"a": 2.464, "c": 24.881}, "sites": [["Co", "6c", 0, 0, 0.2518], ["Ni", "3a", 0, 0, 0], ["Cu", "3b", 0, 0, 0.5]], "relaxed_in": "r²SCAN", "starting_structure": "a calculated one from the Alexandria database"}, "ground_state": {"method": "r²SCAN", "program": "dft", "energy_above_hull_meV_per_atom": 95, "magnetic_order": "ferromagnetic"}, "notes_on_the_results": {"notes": ["The gradients are for atoms at rest. Vzz is the tensor's principal value of largest size, in 10²¹ V/m², and η its asymmetry. C_Q is the size of eQVzz/h, for ⁶³Cu, which has spin 3/2 and Q = −220 mb (Stone, IAEA, INDC(NDS)-0833, 2021). None is given as a value, since a gradient at Cu didn't settle.", "The gradient at Cu didn't settle, since its Vzz of about −0.20 changes by 0.10 on a coarser mesh of k-points.", "Vzz at other sites: Co +2.85, Ni −0.45.", "At another element's site that isn't called unsure, a coarser mesh of k-points may change the gradient by up to a quarter, or by 0.04 × 10²¹ V/m² where it is small."]}, "run_times": {"this_property": ["r²SCAN single point with electric field gradients, 2 runs (4 atoms, spin-polarised): 43 s (11,664 k-points) and 2.0 min (27,648 k-points) on 16 vCPUs (Intel Xeon)."]}}